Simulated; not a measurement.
{"material": "amorphous SiO₂/largely crystalline HfO₂ with an oxide layer of 75% Gd and 25% Lu", "family": "dipole layers between amorphous silica and largely crystalline hafnia", "design": {"dopant": "Gd", "codopant": "Lu", "share": 25}, "added_cations_1e14_per_cm2": {"Gd": 5.44, "Lu": 1.81}, "method": "Learned potentials made this structure. NEP89 quenched the two films, and PET-MAD relaxed them, and then, with every mass set to 25 u, melted the middle of the stack at 5000 K, held it at 3200 K for 4.5 ps, cooled it to 1400 K in 9 ps and then to 100 K, and relaxed it. r²SCAN in VASP at 420 eV (PAW, Γ point, dipole correction) then relaxed it for up to 12 steps, towards 0.12 eV/Å. Atoms tagged 0 stayed where the potentials put them, and those tagged 2 moved as one body. A threshold shift is the vacuum step of a blank, which is the same stack with a layer of HfO₂, less this stack's. The learned potential is poor for open 4f shells, so it melted Y in place of Gd, and only the DFT relaxation tells the two apart. There Gd is trivalent, with its 4f electrons held in the core, so their levels are left out of the gap. Our DFT code has no PAW file of Eu, Gd or Yb with 4f in the core, so VASP calculated these cells. The undoped ones are our DFT code's.", "check_against_measurements": "This method missed its check: for six elements, differences between mean shifts were 0.32 V off, where 0.25 was allowed and predicting no change gives 0.44. That supports a large change's direction, and not its size. The other quantities are unchecked. Measured with Gd alone, in other stacks: about −0.35 V from a cap of unknown dose, though +0.11 V without the gate's silicon overlayer (Caraveo-Frescas et al., Applied Physics Letters, 2012). No measured shift was compared for Lu.", "limits": "There is no silicon channel, gate metal or fixed charge, and the layer was put at the interface by hand. The potentials have no explicit long-range electrostatics. PET-MAD's energies favour large dipoles more than r²SCAN's do, so it probably exaggerates differences between layers. The slab's free faces can set its gap. The melt's height is fixed by an assumed volume for each oxide, which the added thickness mostly repeats.", "note": "This is one small glass. Its step scatters from glass to glass by 0.6 to 1.2 V, depending on the layer, so only the mean of many is a prediction. A state's shares are of its weight inside VASP's PAW spheres, and another division would give other shares.", "zero_of_the_shifts": "The blank only adds HfO₂ to HfO₂, which should shift nothing, yet its vacuum step lies 0.26 ± 0.05 V from that of the stack with no layer, for an unknown cause. So the zero of these shifts is unsure by about that much, and those from the blank were mostly more negative than the measured ones.", "threshold_shift_of_all_cells_V": {"mean": -0.464, "standard_error": 0.085, "cells": 128, "mean_from_the_stack_with_no_layer": -0.2}, "r2SCAN": {"vacuum_step_hafnia_less_silica_eV": -2.244, "slab_gap_eV": 3.646, "highest_filled_state_shares": {"Si": 0.01, "O": 0.94, "Hf": 0.01, "Lu": 0.0, "Gd": 0.04}, "lowest_empty_state_shares": {"Si": 0.0, "O": 0.15, "Hf": 0.84, "Lu": 0.0, "Gd": 0.0}, "threshold_shift_V": 0.997, "largest_force_left_eV_per_angstrom": 0.119, "dopants": {"Gd": {"effective_coordination_number": 5.24, "oxygen_bond_angstrom": 2.305, "share_of_its_oxygens_on_Si": 0.58, "share_of_its_oxygens_on_Hf": 0.38}, "Lu": {"effective_coordination_number": 5.76, "oxygen_bond_angstrom": 2.225, "share_of_its_oxygens_on_Si": 0.42, "share_of_its_oxygens_on_Hf": 0.58}}, "Si_O_Si_bridges": 40, "oxygens_on_one_Si": 16, "O_O_bonds": 0}, "structure_from_the_learned_potentials": {"cell_angstrom": [10.5, 10.5, 29.0], "elements": "Si O O O O O O Si O Si O O Si O Si Si O O O O O O O Si O Si Si Si O Si O O Si O Si O O O Si Si O O O O O O Si Si O O O O O O Si Si O O O O O Si Si O O O O Si O Si O Si Hf O O Hf O O Hf Hf Hf O O Hf O O Hf O O O O O O Hf Hf O O Hf O O O O O O O O Hf O O Hf O O Hf Hf O O Hf O O O O O O Hf O Hf O O O Hf O O O Hf Hf Hf Hf O O O O O Hf Hf Lu O Gd Gd O Lu O Gd O O O O Gd O O Gd O O Gd O", "tags": "11101010101011101001100101010110001111101001011000011100110100110100000121111222111222112121221211121112111222122122121122212111121221212121222211111111111111111111", "positions_angstrom": [[0.16, 5.928, 13.574], [8.352, 0.618, 13.786], [0.992, 4.507, 13.719], [4.388, 4.452, 6.15], [3.149, 9.139, 11.658], [7.135, 4.186, 6.083], [4.328, 1.106, 12.014], [8.097, 5.47, 6.458], [0.517, 8.854, 11.845], [2.338, 1.19, 5.894], [6.494, 1.59, 9.919], [5.652, 2.505, 7.527], [5.823, 7.757, 9.726], [7.068, 6.673, 9.894], [1.977, 3.413, 14.546], [0.326, 8.301, 8.519], [10.136, 2.402, 11.791], [5.387, 7.601, 8.128], [7.51, 8.94, 7.061], [5.582, 8.464, 12.753], [3.389, 7.128, 13.246], [2.685, 3.723, 7.862], [7.8, 0.941, 7.652], [0.987, 2.105, 11.048], [9.202, 10.196, 5.506], [6.546, 2.967, 10.922], [0.176, 9.542, 5.837], [4.218, 7.945, 12.06], [9.549, 5.746, 5.758], [3.796, 2.331, 11.096], [8.837, 8.808, 15.046], [5.148, 8.707, 5.866], [6.307, 1.23, 8.299], [0.181, 9.492, 7.451], [8.464, 10.393, 15.194], [3.51, 2.975, 14.114], [9.768, 7.931, 9.729], [4.591, 7.166, 10.686], [7.312, 5.254, 9.177], [5.132, 10.328, 6.122], [9.185, 5.809, 14.174], [1.743, 5.409, 5.922], [5.978, 4.854, 8.364], [1.137, 2.008, 14.387], [0.517, 6.892, 7.729], [3.514, 1.887, 9.546], [2.571, 7.665, 14.539], [0.481, 6.482, 6.155], [0.49, 7.967, 5.369], [2.345, 2.781, 5.437], [3.814, 0.568, 5.577], [6.191, 9.24, 10.213], [1.619, 8.834, 9.433], [2.345, 2.853, 11.65], [2.765, 4.144, 6.292], [6.256, 7.944, 6.797], [7.528, 4.089, 10.299], [0.024, 6.391, 12.002], [8.501, 5.274, 8.034], [6.991, 2.478, 12.401], [6.557, 0.323, 5.459], [7.849, 10.387, 6.39], [9.855, 7.8, 11.388], [1.485, 0.541, 11.072], [1.267, 0.123, 5.265], [0.933, 2.538, 9.481], [5.297, 0.058, 7.748], [2.272, 2.344, 8.608], [1.971, 1.234, 7.478], [5.749, 4.013, 6.973], [7.004, 6.656, 6.178], [1.715, 9.45, 10.939], [9.987, 2.175, 23.3], [4.438, 9.054, 17.882], [7.133, 4.03, 20.066], [0.444, 5.497, 19.466], [9.88, 7.352, 19.925], [3.59, 3.924, 23.727], [2.147, 7.423, 22.205], [4.738, 5.672, 23.293], [3.257, 4.056, 17.617], [7.466, 2.092, 18.144], [4.732, 3.672, 19.221], [9.986, 5.674, 23.309], [5.987, 5.673, 21.708], [6.029, 0.422, 23.674], [0.843, 2.218, 19.61], [1.82, 3.964, 20.128], [8.838, 7.426, 23.735], [4.604, 7.448, 19.839], [8.841, 0.431, 23.735], [1.934, 0.291, 20.022], [8.839, 3.923, 23.73], [4.736, 9.17, 23.299], [0.501, 9.132, 19.595], [0.737, 9.168, 21.723], [7.124, 9.057, 18.163], [8.348, 0.254, 18.146], [9.596, 5.862, 17.872], [0.78, 3.926, 23.673], [6.941, 5.859, 17.853], [2.044, 3.988, 16.053], [10.002, 0.582, 19.28], [3.265, 9.171, 21.911], [9.652, 8.899, 17.941], [1.777, 9.166, 17.884], [3.118, 7.424, 18.367], [8.517, 2.176, 21.911], [0.781, 0.424, 23.673], [7.403, 7.425, 22.202], [4.778, 0.608, 19.328], [3.589, 7.422, 23.726], [9.988, 9.174, 23.31], [5.745, 5.598, 19.554], [8.516, 9.177, 21.924], [3.261, 5.673, 21.91], [5.422, 9.793, 15.982], [0.744, 2.173, 21.718], [7.118, 7.343, 20.083], [7.226, 0.334, 20.047], [0.735, 5.677, 21.721], [3.268, 2.172, 21.916], [6.03, 3.929, 23.674], [6.102, 2.255, 19.632], [3.59, 0.421, 23.73], [5.743, 9.159, 19.612], [2.33, 2.183, 18.186], [6.116, 8.023, 15.515], [4.345, 5.853, 18.019], [7.404, 0.426, 22.207], [1.919, 7.598, 20.011], [8.515, 5.676, 21.92], [6.029, 7.419, 23.669], [8.414, 7.342, 18.508], [7.4, 3.926, 22.201], [3.143, 0.307, 18.172], [4.736, 2.173, 23.306], [3.283, 7.208, 15.946], [5.99, 2.179, 21.723], [5.278, 0.203, 14.246], [0.78, 7.425, 23.683], [5.99, 9.169, 21.716], [2.152, 3.922, 22.201], [2.153, 0.422, 22.202], [3.201, 0.792, 13.964], [10.057, 3.606, 18.964], [5.896, 3.338, 14.446], [6.318, 10.456, 12.04], [4.826, 3.957, 16.362], [5.27, 6.137, 16.052], [2.243, 9.27, 14.649], [8.355, 4.038, 17.408], [4.983, 3.46, 11.048], [1.896, 5.737, 18.145], [8.463, 8.111, 12.101], [1.011, 7.065, 14.514], [7.468, 7.221, 13.798], [6.149, 5.436, 14.279], [7.198, 0.199, 16.215], [0.344, 8.999, 15.973], [9.641, 0.426, 16.242], [7.989, 3.288, 15.405], [9.417, 2.58, 13.758], [3.716, 0.544, 16.294]]}, "structure_after_r2SCAN": {"cell_angstrom": [10.5, 10.5, 29.0], "elements": "Si O O O O O O Si O Si O O Si O Si Si O O O O O O O Si O Si Si Si O Si O O Si O Si O O O Si Si O O O O O O Si Si O O O O O O Si Si O O O O O Si Si O O O O Si O Si O Si Hf O O Hf O O Hf Hf Hf O O Hf O O Hf O O O O O O Hf Hf O O Hf O O O O O O O O Hf O O Hf O O Hf Hf O O Hf O O O O O O Hf O Hf O O O Hf O O O Hf Hf Hf Hf O O O O O Hf Hf Lu O Gd Gd O Lu O Gd O O O O Gd O O Gd O O Gd O", "tags": "11101010101011101001100101010110001111101001011000011100110100110100000121111222111222112121221211121112111222122122121122212111121221212121222211111111111111111111", "positions_angstrom": [[0.028, 5.684, 13.37], [8.097, 0.331, 13.525], [0.901, 4.302, 13.502], [4.388, 4.452, 6.15], [3.121, 9.084, 11.692], [7.135, 4.186, 6.083], [4.307, 1.107, 11.965], [8.097, 5.47, 6.458], [0.474, 8.765, 11.834], [2.338, 1.19, 5.894], [6.477, 1.572, 9.907], [5.652, 2.505, 7.527], [5.766, 7.684, 9.707], [7.019, 6.622, 9.934], [1.781, 3.153, 14.349], [0.326, 8.301, 8.519], [10.053, 2.338, 11.665], [5.387, 7.601, 8.128], [7.51, 8.94, 7.061], [5.525, 8.205, 12.638], [3.246, 6.915, 13.071], [2.685, 3.723, 7.862], [7.8, 0.941, 7.652], [0.954, 2.065, 11.023], [9.202, 10.196, 5.506], [6.553, 2.93, 10.893], [0.176, 9.542, 5.837], [4.124, 7.785, 11.971], [9.549, 5.746, 5.758], [3.779, 2.342, 11.07], [8.597, 8.56, 14.865], [5.148, 8.707, 5.866], [6.307, 1.23, 8.299], [0.181, 9.492, 7.451], [8.216, 10.144, 14.952], [3.314, 2.7, 13.982], [9.731, 7.945, 9.685], [4.468, 7.081, 10.559], [7.316, 5.233, 9.174], [5.132, 10.328, 6.122], [9.046, 5.478, 13.936], [1.743, 5.409, 5.922], [5.978, 4.854, 8.364], [0.954, 1.749, 14.163], [0.517, 6.892, 7.729], [3.53, 1.896, 9.526], [2.4, 7.429, 14.352], [0.481, 6.482, 6.155], [0.49, 7.967, 5.369], [2.345, 2.781, 5.437], [3.814, 0.568, 5.577], [6.121, 9.168, 10.17], [1.604, 8.838, 9.45], [2.308, 2.871, 11.56], [2.765, 4.144, 6.292], [6.256, 7.944, 6.797], [7.532, 4.059, 10.284], [-0.062, 6.274, 11.841], [8.501, 5.274, 8.034], [7.036, 2.423, 12.347], [6.557, 0.323, 5.459], [7.849, 10.387, 6.39], [9.8, 7.73, 11.323], [1.506, 0.503, 11.211], [1.267, 0.123, 5.265], [0.91, 2.44, 9.449], [5.297, 0.058, 7.748], [2.272, 2.344, 8.608], [1.971, 1.234, 7.478], [5.749, 4.013, 6.973], [7.004, 6.656, 6.178], [1.679, 9.408, 10.966], [9.749, 1.954, 22.96], [4.191, 8.831, 17.634], [6.907, 3.806, 19.731], [0.205, 5.288, 19.148], [9.645, 7.151, 19.621], [3.351, 3.703, 23.387], [1.908, 7.201, 21.865], [4.499, 5.451, 22.953], [2.999, 3.834, 17.392], [7.207, 1.838, 17.86], [4.498, 3.447, 18.97], [9.747, 5.453, 22.969], [5.749, 5.452, 21.368], [5.791, 0.201, 23.334], [0.613, 2.0, 19.286], [1.599, 3.747, 19.794], [8.599, 7.204, 23.396], [4.381, 7.226, 19.55], [8.602, 0.21, 23.395], [1.698, 0.076, 19.723], [8.6, 3.702, 23.39], [4.498, 8.949, 22.959], [0.271, 8.924, 19.284], [0.498, 8.946, 21.384], [6.886, 8.847, 17.88], [8.105, 0.04, 17.867], [9.355, 5.665, 17.595], [0.542, 3.705, 23.333], [6.677, 5.682, 17.56], [1.784, 3.736, 15.856], [9.785, 0.38, 18.959], [3.026, 8.95, 21.571], [9.412, 8.712, 17.672], [1.55, 8.956, 17.606], [2.89, 7.196, 18.09], [8.278, 1.954, 21.571], [0.542, 0.203, 23.334], [7.164, 7.203, 21.862], [4.56, 0.386, 19.029], [3.35, 7.201, 23.386], [9.749, 8.953, 22.971], [5.506, 5.376, 19.256], [8.277, 8.955, 21.584], [3.023, 5.452, 21.57], [5.191, 9.517, 15.768], [0.505, 1.952, 21.378], [6.89, 7.12, 19.773], [7.003, 0.107, 19.747], [0.497, 5.456, 21.382], [3.029, 1.95, 21.577], [5.792, 3.708, 23.334], [5.846, 2.025, 19.319], [3.351, 0.199, 23.39], [5.508, 8.929, 19.308], [2.109, 1.944, 17.907], [5.912, 7.758, 15.362], [4.085, 5.61, 17.789], [7.165, 0.204, 21.867], [1.68, 7.385, 19.709], [8.276, 5.454, 21.581], [5.79, 7.198, 23.33], [8.189, 7.146, 18.21], [7.162, 3.705, 21.862], [2.918, 0.085, 17.886], [4.497, 1.952, 22.966], [3.102, 6.973, 15.76], [5.751, 1.958, 21.383], [5.053, -0.12, 14.041], [0.541, 7.204, 23.343], [5.752, 8.948, 21.377], [1.913, 3.701, 21.861], [1.914, 0.2, 21.863], [3.024, 0.541, 13.714], [9.843, 3.393, 18.664], [5.641, 3.088, 14.227], [6.266, 10.314, 11.983], [4.583, 3.731, 16.175], [5.066, 5.886, 15.848], [2.114, 9.038, 14.449], [8.072, 3.827, 17.176], [4.998, 3.45, 11.098], [1.644, 5.545, 17.85], [8.409, 8.019, 12.028], [0.841, 6.836, 14.332], [7.305, 6.97, 13.601], [5.92, 5.2, 14.092], [6.953, -0.046, 15.96], [0.162, 8.837, 15.695], [9.401, 0.248, 15.942], [7.712, 3.007, 15.218], [9.162, 2.38, 13.591], [3.504, 0.318, 16.04]]}, "run_times": ["melt and quench of 2 cells with the learned potential PET-MAD, 64 runs (164 atoms): 1,991 to 5,593 s each on 4 vCPUs (AMD EPYC, Intel Xeon).", "r²SCAN relaxation in VASP, 128 runs (164 atoms): 2,190 to 6,919 s each on 16 vCPUs (AMD EPYC, Intel Xeon).", "a step, with no result as it stopped with an error, 8 runs: 3,705 to 4,633 s each on 16 vCPUs (AMD EPYC, Intel Xeon)."]}